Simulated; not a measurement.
{"formula": "La2Pd5Pt5", "space_group": "Pmmm", "property": "plasma frequency and Fermi velocity", "method": {"name": "r²SCAN", "program": "The DFT code and BoltzTraP2 26.3.1", "known_error": "In our tests on 28 metals, its plasma frequencies missed the measured ones by 13% in the median and were mostly too high, most of all in the magnets Fe and FeSn, at 1.7 and 2.6 times the measured."}, "notes": ["BoltzTraP2 interpolated the bands from 7875 irreducible k-points. The sums over the Fermi surface are at 300 K, without spin–orbit coupling. The plasma frequency is Drude's, unscreened. All electrons are taken to have one mean free path λ, which isn't calculated. Correlations that make electrons heavier are left out."], "values": {"plasma_frequency_eV": 4.31, "rms_fermi_velocity_1e5_m_per_s": 4.13, "resistivity_times_mean_free_path_1e-16_ohm_m2": 12.4, "lowest_plasma_frequency_eV": 3.62, "highest_plasma_frequency_eV": 4.88, "resistivity_times_mean_free_path_along_best_axis_1e-16_ohm_m2": 9.11, "resistivity_times_mean_free_path_along_worst_axis_1e-16_ohm_m2": 18.3}, "structure": {"cell": {"a": 4.453, "b": 5.36, "c": 9.294}, "sites": [["La", "1a", 0, 0, 0], ["La", "1g", 0, 0.5, 0.5], ["Pd", "1d", 0.5, 0, 0.5], ["Pd", "2q", 0, 0, 0.3312], ["Pd", "2r", 0, 0.5, 0.1671], ["Pt", "1f", 0.5, 0.5, 0], ["Pt", "4v", 0.5, 0.2491, 0.2492]], "relaxed_in": "r²SCAN", "starting_structure": "a calculated one from the Alexandria database"}, "ground_state": {"method": "r²SCAN", "program": "dft", "energy_above_hull_meV_per_atom": 0, "magnetic_order": "none"}, "notes_on_the_results": {"notes": ["The plasma frequency is 4.88 eV along a, 4.35 along b and 3.62 along c, with a root mean square of 4.31. On their own k-mesh, these sums have 0.77 states per eV and atom at the Fermi level.", "The resistivity times λ is 9.11 × 10⁻¹⁶ Ω m² along a, 12.9 along b and 18.3 along c, with a harmonic mean of 12.4."]}, "run_times": {"this_property": ["r²SCAN single point with band energies, 24 runs (12 atoms, 210 k-points): from 13 s (bands at 72 k-points) to 40 s (bands at 788 k-points) on 16 vCPUs (AMD EPYC), summing to 12 min.", "BoltzTraP2, band interpolation and Boltzmann transport, 5 runs (12 atoms, 8 bands): from 5 s (72 irreducible k-points) to 52 s (2,820 irreducible k-points) on 4 vCPUs (AMD EPYC), summing to 80 s.", "BoltzTraP2, band interpolation and Boltzmann transport (12 atoms, 8 bands, 7,875 irreducible k-points): 3.6 min on 32 vCPUs (Intel Xeon).", "Together these used 5.2 vCPU-hours."]}}